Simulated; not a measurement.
{"formula": "ScNbCo2", "space_group": "P4/mmm", "property": "Bader charges", "method": {"name": "r²SCAN, with Bader's analysis of the density", "program": "our DFT code", "known_error": "In our tests on over 100 crystals, our DFT code's and VASP's mean charges of an element differed by 0.01 e in the median, and by about 0.3 e at most, in perchlorates, where our DFT code's match a calculation with all the electrons."}, "notes": ["A Bader charge is not an oxidation state: in a salt it's usually smaller, and in an alloy it also counts how the atoms share the space.", "Our own script averages the atoms' charges, and gives any maximum of the density on a bond between two like atoms of a non-metal or metalloid to those atoms.", "Electrons between the atoms, as in an electride, count as an atom's unless the density has a maximum there.", "The remaining notes are on the crystal's structure and ground state.", "r²SCAN can give a metal moments that are too large, or that the real one lacks, and can choose the wrong order."], "structure": {"cell": {"a": 3.091, "c": 6.342}, "sites": [["Sc", "1a", 0, 0, 0], ["Nb", "1b", 0, 0, 0.5], ["Co", "2h", 0.5, 0.5, 0.2684]], "relaxed_in": "r²SCAN", "starting_structure": "a calculated one from the Alexandria database"}, "values": {"mean_charges_e": {"Sc": 1.46, "Nb": 0.88, "Co": -1.17}, "mean_basin_volumes_Å3": {"Sc": 10.8, "Nb": 14.6, "Co": 17.6}}, "ground_state": {"method": "r²SCAN", "program": "our DFT code", "energy_above_hull_meV_per_atom": 0, "magnetic_order": "ferromagnetic"}, "run_times": {"this_property": ["Our DFT code, r²SCAN single point with Bader charges (4 atoms, 3,468 k-points, spin-polarised): 2.2 min on 4 vCPUs (Intel Xeon)."]}}